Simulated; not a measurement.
{"formula": "IrSI", "space_group": "Pmmn", "property": "band gap", "method": {"name": "HSE06, without phonons or spin–orbit coupling, but for the values that name the coupling", "program": "dft", "known_error": "In our tests on nine compounds of Pd, Pt or Ir without moments, none an oxide, fluoride or chloride, HSE06 missed the measured gap by 0.3 eV on average, either way."}, "notes": ["In our tests on eight semiconductors of Ru or Ir, HSE06's gaps were 0.3 eV wider than measured on average, and r²SCAN's were the nearer in six.", "The change that spin–orbit coupling makes to the gap is from HSE06 made self-consistent with it.", "Coordinates of k are in the reciprocal axes of the conventional cell.", "The remaining notes are on the crystal's structure and ground state.", "The ground state's two gaps alone don't show whether spin–orbit coupling has inverted the bands."], "values": {"band_gap_eV": 0.97, "gap_type": "indirect", "valence_top_at": "zone-boundary point k = (0, 0, 0.5)", "conduction_bottom_at": "zone-boundary point k = (0.5, 0, 0)", "least_direct_gap_eV": 1.07, "least_direct_gap_at": "zone-boundary point k = (0, 0, 0.5)", "band_gap_with_spin_orbit_eV": 1.01, "least_direct_gap_with_spin_orbit_eV": 1.14}, "structure": {"origin_choice": 2, "cell": {"a": 3.711, "b": 4.594, "c": 8.751}, "sites": [["Ir", "2a", 0.25, 0.25, 0.1161], ["S", "2b", 0.25, 0.75, 0.0535], ["I", "2b", 0.25, 0.75, 0.662]], "relaxed_in": "r²SCAN+rVV10", "starting_structure": "a calculated one from the Alexandria database"}, "ground_state": {"method": "r²SCAN+rVV10", "program": "dft", "energy_above_hull_meV_per_atom": 73, "band_gap_eV": 0.2, "band_gap_with_spin_orbit_eV": 0.24, "magnetic_order": "none"}, "run_times": {"this_property": ["HSE06 single point with band energies (6 atoms, 108 k-points, bands at 4 k-points): 23 s on 16 vCPUs (Intel Xeon).", "HSE06 single point (6 atoms, 108 k-points): 12 s on 16 vCPUs (Intel Xeon).", "HSE06+SOC single point with band energies (6 atoms, 108 k-points, bands at 2 k-points): 3.0 min on 16 vCPUs (Intel Xeon).", "Together these used 58 vCPU-minutes."]}}